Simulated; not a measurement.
{"formula": "NiPt2O6", "space_group": "P-31m", "property": "surface energy and work function", "of": {"face": "(1 0 -1 1)", "termination": "O, with O at 0.48 Å and Pt at 0.73 Å beneath it as cut"}, "method": {"name": "r²SCAN on a slab", "program": "dft", "known_error": "In our r²SCAN tests on four faces of Fe and Ni, work functions were 0.25 to 1.0 eV too low, and Fe's mean surface energy matched measurement; other magnets' are untested."}, "notes": ["The slab was started in the crystal's magnetic order, and no other was tried at the face.", "The surface stress is rough: in our test on one face of a metal, it went from 0.8 to 1.9 N/m with the mesh and the thickness.", "The moments are sizes, for each element's outermost atoms, however deep those lie. Each is within a sphere whose radius is about 0.4 of its atom's shortest bond, so a change in that bond at the face changes the value by that alone.", "The cut breaks 6.4 Ni–O (2.04 Å) and 6.4 Pt–O (1.98 Å) bonds per nm², for the two new faces together.", "The slab's atoms weren't shaken in DFT, so any distortion that orders the orbitals at the face may have been missed. In our tests with a U on six faces whose ions have a choice of orbitals, shaking lowered two surface energies, by 12 and 23%.", "The slab is bare and stoichiometric. A learned potential (PET-OMat) chose its cut and starting positions, from which r²SCAN relaxed it. A reconstruction may have been missed, and no other thickness was tried.", "The values leave out spin–orbit coupling.", "The remaining notes are on the crystal's structure and ground state.", "Without a U, r²SCAN can turn an insulating oxide or halide with moments into a metal.", "r²SCAN can give a metal moments that are too large, or that the real one lacks, and can choose the wrong order."], "caution": "Some of these results are doubtful; see the notes after them.", "structure": {"cell": {"a": 5.123, "c": 4.172}, "sites": [["Ni", "1a", 0, 0, 0], ["Pt", "2d", "1/3", "2/3", 0.5], ["O", "6k", 0.3435, 0, 0.2492]], "relaxed_in": "r²SCAN", "starting_structure": "a calculated one from the Alexandria database", "slab": {"atoms": 36, "thickness_A": 12.2, "surface_cell": {"a": 5.12, "b": 6.61, "gamma": 67.2}}}, "values": {"surface_energy_J_per_m2": 1.19, "work_function_eV": 6.58, "tensile_surface_stress_averaged_over_directions_N_per_m": 2.2, "outer_atoms_move_out_from_slab_middle_A": {"O": -0.02}, "moment_within_spheres_of_topmost_atoms_μB": {"Ni": 1.59}, "their_moment_within_spheres_in_the_crystal_μB": {"Ni": 1.75}}, "ground_state": {"method": "r²SCAN", "program": "dft", "energy_above_hull_meV_per_atom": 114, "magnetic_order": "ferromagnetic"}, "notes_on_the_results": {"notes": ["In r²SCAN+U (U = 2.4 eV on Ni) the crystal is a metal. Here it's relaxed and cut without the U, which our slabs keep only for closed shells, or for magnets with a clear gap. The slab's d or f electrons may still have settled in other orbitals than the crystal's, which isn't checked directly.", "The remaining notes are on the crystal's structure and ground state.", "The Ni ions lie on a symmetry axis and, by a rough count from the net moment, may have their d level partly filled. Uniform strains that split it led to no clearly lower state, but no run started from a Jahn–Teller distortion that alternates from ion to ion. So r²SCAN could have missed a gap that needs such a distortion, or an order of the orbitals or charges."]}, "run_times": {"this_property": ["The learned potential PET-OMat, first guess at the structure, which DFT may not use (9 atoms): 10 s on 4 vCPUs (AMD EPYC).", "The learned potential PET-OMat, screening and relaxations of candidate slabs, 3 runs (at most 96 atoms): from 70 s (1 face) to 3.5 min (12 faces) on 16 vCPUs (Intel Xeon), summing to 6.0 min.", "r²SCAN relaxation in a fixed cell, 4 runs (spin-polarised, cell with vacuum): from 35 s (27 atoms, 64 k-points, 5 steps) to 3.4 min (54 atoms, 36 k-points, 8 steps) on 16 vCPUs (AMD EPYC), summing to 7.8 min.", "r²SCAN single point, 8 runs (spin-polarised): from 16 s (9 atoms, 1,936 k-points) to 3.8 min (54 atoms, 78 k-points, cell with vacuum) on 16 vCPUs (AMD EPYC), summing to 12 min.", "Together these used 6.9 vCPU-hours.", "These runs were for 4 cuts of its faces together."]}}